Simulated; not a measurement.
{"material": "amorphous La₂Si₂O₇", "defect": "Si vacancy", "method": "These results are calculated by density functional theory, in the hybrid HSE06 unless a key names another functional. The film is modelled by 6 periodic cells, with no surface, which were chosen from 8 for a low energy, a wide gap and few dangling bonds. First the learned potential PET-MAD-S 1.6 quenched them from the melt at about 70 K/ps, with springs to keep hot anions from pairing. r²SCAN then aged each by keeping whichever of over 100 local disturbances lowered it, and r²SCAN+rVV10 relaxed it to zero stress. Plain r²SCAN then relaxed its atoms once more. Each site is a random Si atom of a cell. The film only relaxes about the defect, and isn't melted or annealed with it. The search can move the defect by a bond or more, and to another place at each charge. Our plane-wave PAW DFT code relaxed each charge at fixed volume and spin, first in r²SCAN (500 eV) from distorted starts and from the neighbouring charges' structures, and then in HSE06 (450 eV) from the best of those, at Γ. Spin–orbit coupling and zero-point motion are left out. Charged cells have Kumagai and Oba's correction, and vertical levels that of Gake et al., both in our own code, with the film's dielectric constants from perturbation theory in r²SCAN, at Γ in one to three of its cells.", "known_error": "In our tests, mostly on vacancies, H and main-group guests in oxides and nitrides, a site's thermodynamic level in HSE06 moved by 0.05 eV in VASP at the same structures (root mean square), by 0.2 in a cell four times as large, and by 0.2 with 60% more starts, which moved a mean of six sites by 0.1. Most hardly moved, and a few by 1 eV or more. Those starts moved HSE06's vertical levels by 0.4 eV, and formation energies in both HSE06 and r²SCAN by 0.2, apart from two sites in Si₃N₄. Where we compared them, HSE06's gaps of such cells lay from about 1.5 eV under measured ones (SiO₂ and AlN) to about 1 over (Nb₂O₅), so whether a level near an edge is in a real film's gap isn't settled.", "check_against_measurements": "In HSE06, eleven vertical levels in amorphous oxides were 0.9 eV from measured absorption, photoemission and detrapping energies (root mean square), which misses our bar of 0.6, though an absorption also has the attraction that these leave out. The error in a change was 1.2 eV, against 2.1 for predicting none. HSE06's thermodynamic levels in two silicate glasses failed against redox potentials in melts: under 80% of pairs were in order, and changes were worse than predicting none. A melt compensates each charge and these cells don't, and the errors follow the defect's charge, by about 1 eV for each unit.", "definitions": "A level is the Fermi level at which two relaxed charges are equal in energy, whatever barrier lies between them. A vertical level keeps the atoms of its first charge, and has no attraction between electron and hole. Each method's edges are its own highest filled and lowest empty levels of the same cell with nothing added. They can be tail states, and they and the film's own traps can lie on the miscoordinated atoms that a fast quench leaves. U is the level at which a charge gains an electron less that at which it loses one. It is given only at sites where every carrier is on or beside the defect, so its mean needn't be the difference of the mean levels. A carrier counts as spread if under about half of it lies in a sphere of 15 atoms' volume. So small a cell can't hold a shallow, hydrogen-like state. A state with no unpaired electron is spin-restricted. Each method has its own state of each charge, which is the lowest that it found, except that one with a spread carrier has to be 0.7 eV lower to count, and one with a carrier trapped elsewhere 0.5 eV. Charges that weren't tried can be lower, as the film itself can trap further carriers. A bond is any contact within 0.45 Å of the covalent radii's sum that no third atom bridges at over 80°. Formation energies have the Fermi level at the method's own valence edge, and exchange atoms with Si. They leave out what the glass itself gained, where undoing the defect shows a gain. An atom's spin or share is that in its Voronoi cell.", "charges_tried": ["−2", "−3", "−4"], "site": "6 of 6", "place_angstrom": [3.66, 5.65, 4.53], "bonds_of_the_Si_that_was_there_in_r2scan": "O at 1.60, O at 1.61, O at 1.62, O at 1.68 Å", "the_host_cells_atoms_by_number_of_bonds_in_r2scan": {"La": {"6": 3, "7": 9, "8": 8}, "O": {"2": 5, "3": 45, "4": 20}, "Si": {"4": 20}}, "structure_before_relaxing_made_from_the_r2scan_host": {"lattice_angstrom": [[11.977, -0.311, 0.285], [-0.309, 11.547, -0.32], [0.277, -0.315, 11.584]], "positions_angstrom": {"La1": [6.48, 7.74, 9.42], "La2": [6.66, 2.02, 5.07], "La3": [6.73, 9.96, 1.28], "La4": [5.47, 8.17, 4.59], "La5": [9.79, 0.38, -0.18], "La6": [0.75, 9.2, 0.28], "La7": [9.28, 1.43, 8.03], "La8": [9.36, 7.27, 3.29], "La9": [0.95, -0.21, 9.03], "La10": [10.35, 4.17, 1.32], "La11": [0.18, 10.12, 3.99], "La12": [3.38, 5.8, 7.99], "La13": [4.55, 1.27, 8.06], "La14": [1.19, 6.81, 2.99], "La15": [9.71, 8.81, 7.21], "La16": [10.14, 1.26, 3.69], "La17": [2.3, 3.26, 2.92], "La18": [10.43, 4.46, 5.61], "La19": [10.85, 5.68, 9.47], "La20": [4.13, 1.22, 0.53], "O21": [10.9, 0.72, 9.35], "O22": [4.3, 6.11, 5.93], "O23": [7.11, 6.42, 4.7], "O24": [6.88, 0.84, 7.22], "O25": [5.88, 3.31, 6.88], "O26": [1.76, 9.28, 9.64], "O27": [8.2, 0.31, 10.0], "O28": [4.76, 9.42, 2.6], "O29": [12.27, -0.19, 2.82], "O30": [6.24, 9.87, 10.7], "O31": [9.47, 3.77, 10.65], "O32": [1.03, 2.46, 6.84], "O33": [11.06, 7.54, 11.03], "O34": [10.6, 5.21, 3.43], "O35": [10.61, 9.65, 9.42], "O36": [6.36, 10.16, 8.28], "O37": [7.37, 7.7, 7.06], "O38": [9.0, 10.79, 2.36], "O39": [4.6, 4.47, 3.8], "O40": [3.07, 10.6, 7.9], "O41": [2.05, 1.42, 4.75], "O42": [12.03, 2.73, 4.66], "O43": [4.12, 8.09, 8.87], "O44": [1.0, 4.77, 1.53], "O45": [1.9, 1.77, 1.2], "O46": [6.54, 0.85, 1.4], "O47": [1.96, 8.95, 2.43], "O48": [4.11, 1.54, 3.18], "O49": [1.06, 5.03, 7.97], "O50": [8.48, 10.72, 6.93], "O51": [2.17, 5.01, 4.57], "O52": [11.52, 7.1, 7.72], "O53": [6.55, 3.22, 2.64], "O54": [7.26, 5.24, 10.86], "O55": [7.47, 9.0, 3.43], "O56": [11.27, 1.8, 1.48], "O57": [9.02, 2.71, 5.3], "O58": [3.42, 3.42, 8.47], "O59": [4.2, 3.59, 1.38], "O60": [4.5, 0.99, 5.71], "O61": [8.79, 9.69, -0.13], "O62": [8.8, 2.25, 1.72], "O63": [9.44, 6.7, 5.76], "O64": [9.03, 7.57, 9.39], "O65": [5.59, 0.6, 10.04], "O66": [7.43, 3.43, 8.99], "O67": [1.95, 6.67, 11.94], "O68": [12.51, -0.58, 11.76], "O69": [2.17, 8.09, 7.31], "O70": [0.2, 9.83, 6.65], "O71": [2.98, 1.52, 10.12], "O72": [0.68, 7.87, 5.06], "O73": [5.75, 5.52, 8.5], "O74": [10.85, 3.44, 7.93], "O75": [9.69, 9.52, 4.64], "O76": [3.6, 6.93, 3.56], "O77": [2.86, 10.77, 3.8], "O78": [0.92, 2.81, 9.33], "O79": [5.92, 5.64, 1.75], "O80": [5.99, 10.03, 5.71], "O81": [2.6, 4.29, 10.76], "O82": [3.07, 10.71, 0.98], "O83": [12.04, 4.78, 11.23], "O84": [7.89, 5.05, 6.98], "O85": [8.52, 6.01, 1.39], "O86": [11.41, 8.09, 2.69], "O87": [8.15, 0.09, 4.7], "O88": [11.52, 0.4, 5.7], "O89": [6.63, 7.78, 0.38], "O90": [7.19, 2.75, 11.6], "Si91": [0.62, 1.9, 5.38], "Si92": [2.9, 9.1, 8.48], "Si93": [7.22, 2.29, 1.43], "Si94": [6.64, 4.35, 7.83], "Si95": [7.87, 3.77, 10.53], "Si96": [0.68, 8.25, 6.63], "Si97": [6.78, -0.47, 9.98], "Si98": [7.84, 6.48, 6.12], "Si99": [3.25, 9.93, 2.38], "Si100": [8.46, 10.24, 3.81], "Si101": [5.3, 4.27, 2.32], "Si102": [7.05, 6.28, 0.76], "Si103": [0.5, 1.01, 1.19], "Si104": [1.53, 5.15, 11.66], "Si105": [9.93, 8.52, 10.4], "Si106": [0.46, 3.54, 7.94], "Si107": [6.85, 10.77, 6.81], "Si108": [3.55, 0.76, 4.46], "Si109": [2.51, 3.01, 9.75]}}, "gap_in_hse06_ev": 5.77, "gap_in_r2scan_ev": 4.46, "levels": [{"charges": "−2/−3", "above_valence_edge_in_hse06_ev": 3.18, "below_conduction_edge_in_hse06_ev": 2.59, "above_valence_edge_in_r2scan_ev": 2.19}, {"charges": "−3/−4", "above_valence_edge_in_hse06_ev": 1.96, "below_conduction_edge_in_hse06_ev": 3.81, "above_valence_edge_in_r2scan_ev": 1.32}, {"charges": "−2/−4", "above_valence_edge_in_hse06_ev": 2.57, "below_conduction_edge_in_hse06_ev": 3.2, "above_valence_edge_in_r2scan_ev": 1.76}], "vertical_levels": [{"from_charge": "−3", "to_charge": "−4", "above_valence_edge_in_hse06_ev": 4.35, "below_conduction_edge_in_hse06_ev": 1.42}], "u_by_charge_in_hse06_ev": {"−3": -1.22}, "states_in_hse06": [{"charge": "−2", "unpaired_electrons": 0, "carriers": "on or beside the defect", "lowest_of_the_charges_tried_at_fermi_levels": "below 2.57 eV", "formation_energy_in_r2scan_ev": 12.61, "correction_included_in_hse06_ev": 0.55, "new_bonds_between_anions": ["O22–O51 at 1.44 Å"], "unpaired_electrons_tried_in_either_method": [0, 2], "starts": {"HSE06": 2, "r²SCAN": 28}, "largest_force_ev_per_angstrom": 0.026, "relaxed_positions_of_atoms_that_moved_over_0.15_angstrom": {"La1": [6.32, 7.74, 9.29], "La3": [6.44, 9.91, 1.23], "La4": [5.86, 8.06, 4.8], "La5": [9.79, 0.59, -0.3], "La6": [0.61, 8.93, 0.41], "La7": [9.22, 1.66, 7.92], "La8": [9.36, 7.01, 3.32], "La10": [10.55, 4.08, 1.45], "La11": [-0.14, 10.02, 3.76], "La12": [3.46, 5.37, 6.89], "La14": [2.68, 6.83, 3.39], "La16": [10.0, 1.42, 3.92], "La18": [11.51, 4.93, 5.67], "La19": [10.66, 5.76, 9.65], "O21": [10.89, 0.84, 9.25], "O22": [2.73, 3.85, 5.21], "O23": [7.35, 6.2, 4.74], "O25": [5.73, 3.49, 6.71], "O28": [4.56, 8.57, 2.84], "O29": [12.69, -0.79, 2.32], "O31": [9.47, 3.6, 10.33], "O32": [1.0, 2.08, 6.96], "O33": [10.89, 7.67, 11.06], "O34": [10.43, 4.86, 3.49], "O37": [7.47, 7.59, 6.95], "O38": [9.85, 10.73, 2.9], "O39": [4.16, 4.93, 3.05], "O40": [2.87, 10.65, 7.92], "O41": [1.95, 1.01, 4.68], "O42": [12.11, 2.63, 4.8], "O43": [4.18, 8.37, 8.89], "O45": [1.96, 1.63, 1.26], "O47": [2.0, 9.02, 2.56], "O49": [1.2, 4.83, 7.33], "O50": [8.54, 10.9, 6.85], "O51": [1.95, 4.96, 4.72], "O52": [11.52, 6.93, 7.83], "O53": [6.45, 3.33, 2.58], "O54": [7.51, 5.31, 10.6], "O55": [7.68, 8.95, 3.04], "O56": [11.35, 1.63, 1.78], "O57": [8.71, 2.33, 5.58], "O59": [4.31, 3.34, 1.07], "O60": [4.38, 1.08, 5.82], "O61": [8.76, 9.94, -0.05], "O63": [9.65, 6.52, 5.88], "O64": [8.92, 7.73, 9.44], "O66": [7.14, 3.36, 8.96], "O67": [2.24, 6.66, 12.19], "O68": [12.41, -0.32, 11.53], "O70": [0.05, 9.59, 6.49], "O72": [0.77, 7.4, 5.18], "O73": [5.61, 5.6, 8.26], "O74": [10.93, 3.47, 7.72], "O75": [9.42, 9.19, 4.84], "O76": [3.98, 6.95, 5.26], "O77": [3.38, 10.67, 3.92], "O78": [0.9, 3.1, 9.32], "O79": [5.95, 5.57, 1.31], "O80": [6.16, 10.07, 5.66], "O82": [3.93, 10.53, 1.27], "O83": [12.1, 5.09, 11.38], "O84": [7.93, 4.98, 7.15], "O85": [8.58, 6.02, 1.24], "O86": [11.26, 8.01, 2.65], "O87": [8.01, -0.06, 4.23], "O88": [11.45, 0.29, 5.6], "O89": [6.67, 7.79, 0.21], "Si91": [0.64, 1.69, 5.4], "Si96": [0.66, 8.08, 6.66], "Si98": [8.07, 6.28, 6.18], "Si99": [3.45, 9.74, 2.58], "Si100": [8.6, 10.13, 3.75], "Si101": [5.2, 4.31, 1.99], "Si102": [7.16, 6.3, 0.53], "Si103": [0.56, 0.86, 1.14], "Si104": [1.61, 5.24, 11.82], "Si105": [9.79, 8.7, 10.45], "Si106": [0.5, 3.45, 7.78]}}, {"charge": "−3", "unpaired_electrons": 1, "carriers": "on or beside the defect", "formation_energy_in_r2scan_ev": 14.8, "correction_included_in_hse06_ev": 1.16, "atoms_with_most_spin": [{"atom": "O22", "spin": 0.86, "from_where_the_vacancy_was_made_angstrom": 2.7, "bonds": "La at 2.35, La at 2.44 Å"}], "other_minima": [{"uncorrected_energy_over_this_in_hse06_ev": 0.19, "unpaired_electrons": 1, "carriers": "some trapped elsewhere in the film"}, {"uncorrected_energy_over_this_in_hse06_ev": 0.22, "unpaired_electrons": 1}, {"uncorrected_energy_over_this_in_hse06_ev": 0.36, "unpaired_electrons": 1}], "unpaired_electrons_tried_in_either_method": [1], "starts": {"HSE06": 4, "r²SCAN": 23}, "largest_force_ev_per_angstrom": 0.018, "relaxed_positions_of_atoms_that_moved_over_0.15_angstrom": {"La1": [6.3, 7.74, 9.27], "La3": [6.43, 9.9, 1.24], "La4": [5.85, 8.07, 4.79], "La5": [9.78, 0.56, -0.25], "La6": [0.62, 8.97, 0.41], "La7": [9.25, 1.7, 7.95], "La8": [9.38, 7.0, 3.3], "La10": [10.57, 4.07, 1.4], "La11": [-0.1, 10.0, 3.79], "La12": [3.6, 5.05, 6.52], "La14": [2.65, 6.89, 3.37], "La16": [10.05, 1.42, 3.93], "La18": [11.66, 5.0, 5.59], "La19": [10.67, 5.76, 9.59], "O21": [10.89, 0.89, 9.32], "O22": [3.04, 3.1, 5.35], "O23": [7.36, 6.22, 4.75], "O25": [5.8, 3.53, 6.63], "O26": [1.73, 9.36, 9.8], "O28": [4.63, 8.59, 2.76], "O29": [12.69, -0.77, 2.34], "O30": [6.4, 9.87, 10.63], "O31": [9.43, 3.66, 10.3], "O32": [0.95, 1.97, 7.0], "O33": [10.92, 7.67, 11.03], "O34": [10.44, 4.85, 3.44], "O35": [10.46, 9.77, 9.43], "O37": [7.5, 7.6, 6.96], "O38": [9.86, 10.73, 2.89], "O39": [4.26, 4.89, 3.24], "O40": [2.88, 10.74, 7.97], "O41": [1.92, 0.67, 4.82], "O42": [12.24, 2.5, 4.79], "O43": [4.2, 8.49, 8.98], "O47": [2.04, 9.09, 2.53], "O49": [1.33, 4.7, 7.11], "O50": [8.57, 10.93, 6.89], "O51": [1.74, 5.16, 4.4], "O52": [11.61, 6.94, 7.81], "O54": [7.4, 5.3, 10.62], "O55": [7.7, 8.95, 3.04], "O56": [11.31, 1.62, 1.77], "O57": [8.74, 2.32, 5.59], "O59": [4.31, 3.41, 1.15], "O61": [8.77, 9.89, -0.01], "O63": [9.68, 6.55, 5.87], "O64": [8.93, 7.71, 9.44], "O66": [7.12, 3.38, 8.95], "O67": [2.19, 6.65, 12.24], "O68": [12.41, -0.32, 11.55], "O69": [2.14, 8.22, 7.43], "O70": [0.04, 9.71, 6.65], "O71": [2.94, 1.68, 10.13], "O72": [0.75, 7.69, 5.15], "O73": [5.62, 5.63, 8.17], "O74": [10.99, 3.52, 7.74], "O75": [9.43, 9.21, 4.85], "O76": [3.99, 6.96, 5.25], "O77": [3.56, 10.62, 3.92], "O78": [0.98, 3.18, 9.26], "O79": [5.96, 5.59, 1.41], "O80": [6.22, 10.08, 5.67], "O82": [3.95, 10.55, 1.22], "O83": [12.11, 5.1, 11.3], "O84": [7.99, 5.0, 7.17], "O85": [8.57, 6.05, 1.22], "O86": [11.28, 8.01, 2.64], "O87": [8.03, -0.05, 4.23], "O88": [11.4, 0.25, 5.61], "O89": [6.62, 7.79, 0.2], "Si91": [0.68, 1.56, 5.43], "Si92": [2.82, 9.21, 8.59], "Si95": [7.83, 3.75, 10.39], "Si98": [8.11, 6.3, 6.18], "Si99": [3.51, 9.76, 2.54], "Si100": [8.62, 10.13, 3.74], "Si101": [5.23, 4.32, 2.09], "Si102": [7.12, 6.31, 0.55], "Si104": [1.6, 5.24, 11.76], "Si105": [9.79, 8.68, 10.46], "Si106": [0.56, 3.43, 7.71], "Si109": [2.57, 3.2, 9.72]}}, {"charge": "−4", "unpaired_electrons": 0, "lowest_of_the_charges_tried_at_fermi_levels": "above 2.57 eV", "formation_energy_in_r2scan_ev": 16.12, "correction_included_in_hse06_ev": 1.98, "other_minima": [{"uncorrected_energy_over_this_in_hse06_ev": 0.21, "unpaired_electrons": 0}], "unpaired_electrons_tried_in_either_method": [0], "starts": {"HSE06": 2, "r²SCAN": 14}, "largest_force_ev_per_angstrom": 0.019, "relaxed_positions_of_atoms_that_moved_over_0.15_angstrom": {"La1": [6.24, 7.69, 9.33], "La2": [6.61, 1.79, 5.03], "La3": [6.4, 9.9, 1.29], "La4": [5.85, 8.02, 4.84], "La5": [9.78, 0.53, -0.22], "La6": [0.61, 8.96, 0.43], "La7": [9.25, 1.72, 7.94], "La8": [9.42, 7.02, 3.29], "La9": [0.74, -0.16, 8.85], "La10": [10.59, 4.08, 1.31], "La11": [-0.11, 10.14, 3.81], "La12": [3.6, 4.7, 6.07], "La14": [2.56, 7.12, 3.44], "La16": [10.12, 1.45, 3.97], "La18": [11.69, 4.97, 5.51], "La19": [10.7, 5.76, 9.56], "O21": [10.86, 0.93, 9.34], "O22": [2.52, 2.49, 5.16], "O23": [7.39, 6.19, 4.74], "O25": [5.86, 3.51, 6.64], "O26": [1.69, 9.35, 9.82], "O28": [4.59, 8.68, 2.87], "O29": [12.59, -0.8, 2.2], "O30": [6.45, 9.81, 10.67], "O31": [9.36, 3.82, 10.44], "O32": [0.84, 1.95, 7.02], "O33": [10.93, 7.67, 11.03], "O34": [10.48, 4.86, 3.36], "O35": [10.41, 9.75, 9.42], "O36": [6.55, 10.13, 8.27], "O37": [7.52, 7.56, 6.95], "O38": [9.84, 10.74, 2.9], "O39": [4.48, 4.51, 3.71], "O40": [2.85, 10.83, 8.07], "O41": [1.88, 0.35, 4.83], "O42": [12.17, 2.6, 4.72], "O43": [4.19, 8.56, 9.02], "O44": [0.98, 4.53, 1.24], "O45": [1.98, 1.61, 1.24], "O47": [2.06, 9.31, 2.63], "O48": [3.99, 1.61, 3.25], "O49": [1.37, 4.6, 6.91], "O50": [8.62, 10.93, 6.92], "O51": [1.77, 5.22, 4.23], "O52": [11.65, 6.96, 7.8], "O55": [7.7, 8.94, 3.08], "O56": [11.36, 1.64, 1.74], "O57": [8.77, 2.29, 5.65], "O58": [3.55, 3.51, 8.28], "O60": [4.51, 1.11, 5.87], "O61": [8.78, 9.86, 0.02], "O63": [9.71, 6.52, 5.85], "O64": [8.9, 7.66, 9.49], "O65": [5.55, 0.43, 10.1], "O66": [7.15, 3.4, 8.99], "O67": [2.21, 6.64, 12.38], "O68": [12.44, -0.2, 11.42], "O69": [2.14, 8.35, 7.4], "O70": [-0.02, 9.71, 6.62], "O71": [3.2, 1.95, 10.22], "O72": [0.8, 7.71, 5.15], "O73": [5.7, 5.64, 8.21], "O74": [11.01, 3.62, 7.86], "O75": [9.44, 9.22, 4.87], "O76": [3.98, 6.87, 5.24], "O77": [3.74, 10.87, 3.94], "O78": [1.09, 3.25, 9.23], "O80": [6.29, 10.02, 5.72], "O81": [2.74, 4.65, 10.64], "O82": [3.99, 10.62, 1.25], "O83": [12.18, 5.23, 11.24], "O84": [8.03, 4.96, 7.15], "O87": [8.02, -0.06, 4.26], "O88": [11.51, 0.39, 5.5], "O89": [6.46, 7.75, 0.33], "Si91": [0.92, 1.69, 5.34], "Si92": [2.8, 9.27, 8.63], "Si98": [8.14, 6.26, 6.16], "Si99": [3.55, 9.95, 2.64], "Si100": [8.61, 10.13, 3.77], "Si103": [0.57, 0.88, 1.06], "Si104": [1.66, 5.29, 11.69], "Si105": [9.77, 8.66, 10.47], "Si106": [0.58, 3.43, 7.7], "Si107": [7.0, 10.85, 6.86], "Si108": [3.47, 0.9, 4.63], "Si109": [2.7, 3.36, 9.64]}}]}